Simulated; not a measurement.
{"formula": "Na3BeO3", "space_group": "P2_1/c", "property": "effective masses", "method": {"name": "r²SCAN without spin–orbit coupling or phonons, as the bare bands' conductivity masses, averaged over each edge's carriers at 300 K", "program": "The DFT code and BoltzTraP2 26.3.1"}, "notes": ["A carrier's mass is the harmonic mean over directions.", "The distance to the next band is the least at one k-point, among the states within 0.1 eV of the edge.", "A density-of-states mass is that of one band with both spins which would hold as many carriers.", "The moments are held in their order, which a real crystal may have lost at 300 K. Another order, even of nearly the same energy, can halve or double a heavy mass.", "Values are capped at 50 mₑ. A heavier mass is only rough, and the interpolation's noise can make it far too light.", "Coordinates of k are in the reciprocal axes of the conventional cell.", "The remaining notes are on the crystal's structure and ground state.", "Where the moments lie on non-metals, the gap in r²SCAN can be far narrower than a hybrid functional's.", "r²SCAN can choose the wrong magnetic order, or give one to a crystal that really has none."], "caution": "Some of these results are doubtful; see the notes after them.", "structure": {"cell": {"a": 6.525, "b": 5.435, "c": 9.026, "beta": 94.93}, "sites": [["Na", "4e", 0.0571, 0.1381, 0.1461], ["Na", "4e", 0.3388, 0.6903, 0.8022], ["Na", "4e", 0.3794, 0.2109, 0.9297], ["Be", "4e", 0.1438, 0.5792, 0.0513], ["O", "4e", 0.0857, 0.0608, 0.3901], ["O", "4e", 0.2597, 0.6556, 0.5378], ["O", "4e", 0.3384, 0.0332, 0.6553]], "relaxed_in": "r²SCAN", "starting_structure": "a calculated one from the Alexandria database"}, "values": {"electron_mass_mₑ": 10, "electron_masses_by_direction_mₑ": {"along b": 4.7, "at 7° from the normal to the ab plane": 16, "at 7° from a": 48}, "electron_density_of_states_mass_mₑ": 12, "effective_density_of_conduction_states_at_300_K_per_cm3": 1e+21, "conduction_bottom_at": "near k = (0.5, 0.44, 0)", "distance_to_the_next_conduction_band_of_its_spin_eV": 0.0, "distance_to_the_conduction_bottom_of_the_other_spin_eV": 3.48, "hole_mass_mₑ": 16, "hole_masses_by_direction_mₑ": {"along c": 11, "along b": 12, "normal to the bc plane": "over 50"}, "hole_density_of_states_mass_mₑ": 13, "effective_density_of_valence_states_at_300_K_per_cm3": 1.2e+21, "valence_top_at": "near k = (0.18, 0.29, 0.03)", "distance_to_the_next_valence_band_of_its_spin_eV": 0.0, "distance_to_the_valence_top_of_the_other_spin_eV": 0.21}, "ground_state": {"method": "r²SCAN", "program": "dft", "energy_above_hull_meV_per_atom": 57, "magnetic_order": "ferromagnetic"}, "notes_on_the_results": {"notes": ["Holes, whose edge lies at a point near k = (0.18, 0.29, 0.03): 11.0 mₑ along c, 11.8 along b and 150 normal to the bc plane, with a harmonic mean of 16.5. Their density-of-states mass, that of one band with both spins which would hold as many carriers as all their valleys do, is 13.1 mₑ. At the edge's own wavevector, the next band of its spin lies 0.10 eV lower. Among the states within 0.1 eV of the edge, that vertical distance falls to zero. The other spin's edge lies about 0.21 eV lower.", "HSE06 puts the conduction bottom at zone-boundary point k = (0, 0.5, 0), so the electrons' masses may differ from these.", "The gap of these bands, 1.01 eV, is well under HSE06's, 2.29, so their edges may be other states than the real ones, or have other shapes."], "on_the_method": {"known_error": "We have no test on magnets or on bands as narrow as its electrons' and holes', whose masses depend strongly on the functional, and whose real carriers often hop as small polarons."}}, "run_times": {"this_property": ["r²SCAN single point with band energies, 6 runs (28 atoms, 128 k-points, spin-polarised): from 17 s (bands at 2 k-points) to 1.7 min (bands at 320 k-points) on 16 vCPUs (Intel Xeon), summing to 5.1 min.", "BoltzTraP2, band interpolation and Boltzmann transport (28 atoms, 18 bands, 438 irreducible k-points): 10 s on 4 vCPUs (AMD EPYC).", "Together these used 83 vCPU-minutes."]}}